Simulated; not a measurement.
{"formula": "FeRuRh2Ir4", "space_group": "P4/mmm", "property": "Mössbauer parameters", "of": {"nucleus": "99Ru"}, "method": {"name": "r²SCAN", "program": "dft", "known_error": "In our tests its isomer shifts missed 11 measured ones by 0.06 mm/s on average, of a range of 1.9."}, "notes": ["The parameters are for atoms at rest. Velocities are for the γ ray of 89.4 keV. The coupling is eQVzz, for the excited level's tabulated quadrupole moment Q of +231 mb (Stone, IAEA, INDC(NDS)-0833, 2021).", "The hyperfine field rests on the calculated magnetic order, leaves out its orbital and dipolar parts, which can be as large, and isn't given as a value. In our tests on two oxides, with parallel spins, it was 0.9 and 2.9 times the measured one.", "The isomer shift is against Ru metal, from the density at the nucleus by a straight line that is fitted to the measured shifts of 11 sites. Four of those are complex ions, which we calculated in salts of our own choice. We haven't compared this nucleus's calculated couplings with measured ones.", "Spin–orbit coupling is left out, which can move the gradients at and beside Ir. In our tests it moved some heavy elements' by next to nothing, and Bi's in Bi₂Se₃ by over half.", "The gradients are those of the magnetic state, whose order, uneven filling of the orbitals or slight distortion can give a site a gradient or an asymmetry that the structure's symmetry forbids.", "The remaining notes are on the crystal's structure and ground state.", "r²SCAN puts the magnetic metals Cr, Fe and Co too low in energy beside many of their compounds, so one that has been made can seem unstable, most of all where that element is among its competing phases.", "r²SCAN can give a metal moments that are too large, or that the real one lacks, and can choose the wrong order."], "structure": {"cell": {"a": 3.798, "c": 7.634}, "sites": [["Fe", "1a", 0, 0, 0], ["Ru", "1c", 0.5, 0.5, 0], ["Rh", "1b", 0, 0, 0.5], ["Rh", "1d", 0.5, 0.5, 0.5], ["Ir", "4i", 0, 0.5, 0.2472]], "relaxed_in": "r²SCAN", "starting_structure": "a calculated one from the Alexandria database"}, "values": {"sites": {"Ru": {"isomer_shift_mm_per_s": -0.15, "quadrupole_coupling_mm_per_s": -0.06, "Vzz_1e21_V_per_m2": -0.75, "asymmetry": 0.41, "Vzz_axis": "along c", "contact_hyperfine_field_T": null}}}, "ground_state": {"method": "r²SCAN", "program": "dft", "energy_above_hull_meV_per_atom": 60, "magnetic_order": "antiferromagnetic"}, "notes_on_the_results": {"notes": ["At Ru the calculation gives a contact hyperfine field of zero.", "By Löwdin's projections, Ru's d orbitals hold 7.28 electrons, and dxy + dx²−y² − (dxz + dyz)/2 − dz² is +0.14, with z along the axis of Vzz. These counts move charge from anions to cations, so they compare only between sites with like neighbours, and to about 0.03 electron. A positive imbalance makes Vzz more positive, but uneven p orbitals, which aren't counted, often outweigh it."]}, "run_times": {"this_property": ["r²SCAN single point with electric field gradients, 2 runs (16 atoms, spin-polarised): 36 s (400 k-points) and 2.0 min (882 k-points) on 16 vCPUs (AMD EPYC).", "r²SCAN single point (16 atoms, 400 k-points, spin-polarised): 76 s on 16 vCPUs (AMD EPYC).", "Together these used 62 vCPU-minutes."]}}